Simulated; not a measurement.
{"formula": "Sc4FeIr3", "space_group": "I4/mmm", "property": "Mössbauer parameters", "of": {"nucleus": "193Ir"}, "method": {"name": "r²SCAN", "program": "dft", "known_error": "These runs use the DFT code's usual PAW data, as the ground state did."}, "notes": ["The hyperfine field rests on the calculated magnetic order, leaves out its orbital and dipolar parts, which can be as large, and isn't given as a value. It has hardly been tested at this nucleus, and may be several times off.", "Spin–orbit coupling is left out, which can move the gradients at and beside Ir. In our tests it moved some heavy elements' by next to nothing, and Bi's in Bi₂Se₃ by over half.", "The gradients are those of the magnetic state, whose order, uneven filling of the orbitals or slight distortion can give a site a gradient or an asymmetry that the structure's symmetry forbids.", "The remaining notes are on the crystal's structure and ground state.", "r²SCAN puts the magnetic metals Cr, Fe and Co too low in energy beside many of their compounds, so one that has been made can seem unstable, most of all where that element is among its competing phases.", "r²SCAN can give a metal moments that are too large, or that the real one lacks, and can choose the wrong order."], "caution": "Some of these results are doubtful; see the notes after them.", "structure": {"cell": {"a": 4.484, "c": 13.204}, "sites": [["Sc", "8g", 0, 0.5, 0.1259], ["Fe", "2a", 0, 0, 0], ["Ir", "2b", 0, 0, 0.5], ["Ir", "4e", 0, 0, 0.2492]], "relaxed_in": "r²SCAN", "starting_structure": "a calculated one from the Alexandria database"}, "values": {"sites": {"Ir1": {"isomer_shift_mm_per_s": 1.72, "quadrupole_splitting_mm_per_s": 1.73, "Vzz_1e21_V_per_m2": 11.2, "asymmetry": 0.08, "Vzz_axis": "along c", "contact_hyperfine_field_T": null}, "Ir2": {"isomer_shift_mm_per_s": 1.31, "quadrupole_splitting_mm_per_s": 0.82, "Vzz_1e21_V_per_m2": 5.28, "asymmetry": 0.15, "Vzz_axis": "along c", "contact_hyperfine_field_T": null}}, "mean_isomer_shift_mm_per_s": 1.45}, "ground_state": {"method": "r²SCAN", "program": "dft", "energy_above_hull_meV_per_atom": 48, "magnetic_order": "antiferromagnetic"}, "notes_on_the_results": {"notes": ["The parameters are for atoms at rest. Velocities are for the γ ray of 73 keV. The splitting has the sign of eQVzz, for the ground level's tabulated quadrupole moment Q of +751 mb (Stone, IAEA, INDC(NDS)-0833, 2021). A site's number counts its element's sites in the structure's order.", "At Ir1 the calculation gives a contact hyperfine field of size 19.8 T.", "At Ir2, a coarser mesh of k-points changes the quadrupole splitting by 0.05 mm/s.", "At Ir2 the calculation gives a contact hyperfine field of size 13.2 T.", "By Löwdin's projections in the DFT code, Ir1's d orbitals hold 8.15 electrons, and dxy + dx²−y² − (dxz + dyz)/2 − dz² is −0.01, with z along the axis of Vzz; Ir2's d orbitals hold 8.13 electrons, and dxy + dx²−y² − (dxz + dyz)/2 − dz² is −0.03, with z along the axis of Vzz. These counts move charge from anions to cations, so they compare only between sites with like neighbours, and to about 0.03 electron. A positive imbalance makes Vzz more positive, but uneven p orbitals, which aren't counted, often outweigh it.", "The isomer shift is against Ir metal, from the density at the nucleus by a straight line that is fitted to the measured shifts of 7 sites. So few sites make the known error itself unsure, and five of them are complex ions, which we calculated in salts of our own choice."]}, "run_times": {"this_property": ["r²SCAN single point with electric field gradients, 3 runs (16 atoms, 720 k-points, spin-polarised): 1.9 to 3.8 min each on 16 vCPUs (Intel Xeon), summing to 8.9 min.", "r²SCAN search for the lowest filling of the orbitals with electric field gradients (16 atoms, 720 k-points, spin-polarised): 11 min on 16 vCPUs (Intel Xeon).", "r²SCAN single point with electric field gradients on a coarser k-mesh as a check (16 atoms, 320 k-points, spin-polarised): 92 s on 16 vCPUs (Intel Xeon).", "r²SCAN single point (16 atoms, 320 k-points, spin-polarised): 46 s on 16 vCPUs (AMD EPYC).", "Together these used 5.8 vCPU-hours."]}}